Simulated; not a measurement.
{"formula": "Ca8P2N3", "space_group": "C2/m", "property": "orbital make-up of the electronic states", "method": {"name": "r²SCAN, with Löwdin's projections of the states", "program": "our DFT code", "known_error": "In our tests on 61 crystals, our DFT code and VASP agreed within 0.05 eV on a centre and 1 point on a share nine times in ten, but another choice of orbitals often changes a share by 10 to 60% of itself, and typically moves a centre by 0.1 eV, or by 0.3 for an early metal's d and 0.7 for a metal's p."}, "notes": ["Our DFT code projects the states on free atoms' orbitals, made orthogonal by Löwdin's method, and our own script averages over energy, so counts and shares are approximate.", "A shell's centre is the mean energy of the middle 80% of its filled states, over all its element's atoms, and its marks are the means around their 10% and 90% points. Its count includes its share of the bonds, so a formally empty shell has one too.", "What a shell has below the lowest energy that is counted, as in the 2s bands of N, O and F, is left out, so its count can be short.", "Energies are from the valence-band top, and states are counted down to −12 eV. A shell may have gaps between its marks, so its centre is a mean and needn't be a level. Weight in a distant band can pull a mark far out, and the centre too.", "The shares of the highest filled and the lowest empty state are means over any states that are degenerate with them. Those within 0.3 eV can differ, since a flatter band nearby can outweigh that state.", "The empty d shell of Ca is projected on for the shares, and not for the counts.", "The d shell of Ca is wide enough to take in part of the neighbours' states, so its weight in the filled states can be too high.", "The remaining notes are on the crystal's structure and ground state.", "r²SCAN can choose the wrong magnetic order, or give one to a crystal that really has none."], "caution": "Some of these results are doubtful; see the notes after them.", "values": {"filled_shells": {"P 3p": {"electrons_per_atom": 4.9, "centre_eV": -2.11, "lower_mark_eV": -3.1, "upper_mark_eV": -1.5}, "N 2p": {"electrons_per_atom": 4.9, "centre_eV": -2.19, "lower_mark_eV": -3.0, "upper_mark_eV": -1.7}}, "shares_within_0.3_eV_of_the_valence_band_top_percent": {"Ca 3d": 55, "P 3p": 12, "N 2p": 7, "the rest": 26}, "shares_within_0.3_eV_of_the_conduction_band_bottom_percent": {"Ca 3d": 43, "P 3p": 5, "N 2p": 2, "the rest": 49}, "shares_of_the_highest_filled_state_percent": {"Ca 3d": 60, "P 3p": 10, "N 2p": 8, "the rest": 22}, "shares_of_the_lowest_empty_state_percent": {"Ca 3d": 48, "P 3p": 6, "N 2p": 1, "the rest": 46}}, "structure": {"cell": {"a": 14.022, "b": 7.299, "c": 6.265, "beta": 108.95}, "sites": [["Ca", "4i", 0.0934, 0, 0.4033], ["Ca", "4i", 0.3999, 0, 0.5698], ["Ca", "8j", 0.1046, 0.2292, 0.8964], ["P", "4i", 0.2613, 0, 0.8188], ["N", "2a", 0, 0, 0], ["N", "4h", 0, 0.2566, 0.5]], "relaxed_in": "r²SCAN", "starting_structure": "a calculated one from the Alexandria database"}, "ground_state": {"method": "r²SCAN", "program": "our DFT code", "energy_above_hull_meV_per_atom": 104, "magnetic_order": "antiferromagnetic"}, "notes_on_the_results": {"notes": ["The rest of the states lies in shells that aren't named, such as most elements' outer s, or in no orbital, as between the atoms. At the conduction-band bottom it is so large that the named shells are a poor description. Most metals' empty p shells aren't projected on, so their neighbours' counts and shares take in part of that weight.", "The remaining notes are on the crystal's structure and ground state.", "Each spin is spread over several atoms or lies between them. The spin density's absolute value adds up to 0.98 μB per formula unit, and the moments within atomic spheres, without their signs, to 0.22. The state that counts as parallel spins has a net moment of 0.96 μB per formula unit."]}, "run_times": {"this_property": ["Our DFT code, r²SCAN single point with density of states, 2 runs (26 atoms, 60 k-points, 360-point k-mesh for the density of states, spin-polarised): 96 s to 4.8 min each on 16 vCPUs (Intel Xeon).", "Of these, the runs added for the analysis of the shells (methods run: r²SCAN) used 77 vCPU-minutes.", "A calculation may also rest on runs that weren't added for it."]}}